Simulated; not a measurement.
{"formula": "Ca2AlNbO6", "space_group": "P2_1/c", "property": "the electronic and static permittivities, Born charges and optical vibrations at Γ", "method": {"name": "the dielectric response, starting from the crystal as relaxed in B3LYP", "program": "our DFT code", "run_in": "B3LYP", "by_quantity": ["birefringence: B3LYP, of the electrons alone, at long wavelengths; in size", "refractive index: B3LYP, of the electrons alone, at long wavelengths"], "in_general": "Perturbation theory gives the electronic permittivity and, except in most magnets, the Born charges. Where it can't take the ground state's functional, another stands in. Harmonic vibrations give the ions' part. Against measurements, r²SCAN's electronic permittivity was typically 5% off (HSE06's 2%), at worst 31% high or 66% low, and the top frequency 3%. Across 120 crystals, r²SCAN's static permittivity was typically 4% off below 20, and 21% above. Our DFT code gives the electrons' response and force constants. A repeat uses VASP. Our own scripts take slopes where runs give only forces or Berry phases, impose symmetry and sum rules, find the modes, and apply Gonze and Lee's formulas.", "caveats": ["Our DFT code calculated the response to a field and the vibrations at Γ by perturbation theory in B3LYP, for the relaxed crystal. The force constants come from a coarser k-mesh than usual, and are corrected by the change that r²SCAN shows between the two. The field's k-mesh was a little too coarse. So the response is corrected by two thirds of the change that r²SCAN shows from that mesh to a converged one, since HSE06's electronic permittivity changed by about that share in our tests."]}, "structure": {"cell": {"a": 5.389, "b": 5.463, "c": 9.348, "beta": 125.07}, "sites": [["Ca", "4e", 0.2411, 0.0369, 0.749], ["Al", "2a", 0, 0, 0], ["Nb", "2d", 0.5, 0, 0.5], ["O", "4e", 0.171, 0.2173, 0.4622], ["O", "4e", 0.2443, 0.7102, 0.4613], ["O", "4e", 0.3187, 0.0174, 0.2457]], "relaxed_in": "B3LYP", "starting_structure": "a calculated one from the Open Quantum Materials Database"}, "values": {"electronic_permittivity": 4.0, "static_permittivity": 26.4, "refractive_index": 2.0, "birefringence": 0.014, "lowest_optical_vibration_at_Γ_in_cm⁻¹": 122, "highest_vibration_at_Γ_without_the_longitudinal_shift_in_cm⁻¹": 821, "highest_vibration_at_Γ_with_the_longitudinal_shift_in_cm⁻¹": 821}, "notes_on_the_results": {"notes": ["Our DFT code calculated the response to a field and the vibrations at Γ by perturbation theory in B3LYP, for the relaxed crystal. The force constants come from a coarser k-mesh than usual, and are corrected by the change that r²SCAN shows between the two. The field's k-mesh was a little too coarse. So the response is corrected by two thirds of the change that r²SCAN shows from that mesh to a converged one, since HSE06's electronic permittivity changed by about that share in our tests. Uncorrected, its mean is 3.96.", "Electronic permittivity ε∞, with the ions held: 4.00 along b, and from 3.97 to 4.03 in the plane of a and c, with a mean of 4.00. Well below the gap and above the vibrations, the mean gives a refractive index of 2.000, and the birefringence is 0.014.", "Born charges in e, as means over directions: Ca +2.44, Al +3.96, Nb +6.22, O1 −2.51 (principal values −3.80, −1.87 and −1.85), O2 −2.52 (principal values −3.88, −1.86 and −1.82), O3 −2.51 (principal values −3.83, −1.94 and −1.77).", "Static permittivity, with the ions free and the cell held: 26.8 along b, and from 24.8 to 27.6 in the plane of a and c, with a mean of 26.4. Of the 22.4 that the ions add to the mean, 2.97 comes from the vibration at 171 cm⁻¹ (kinetic energy 48% O and 43% Ca), 2.79 from that at 291 cm⁻¹ (48% O, 37% Nb and 10% Al) and 2.06 from that at 279 cm⁻¹ (65% O, 20% Nb and 11% Al). The lowest vibration that adds 0.1 or more is at 126 cm⁻¹ (48% Ca and 45% Nb), and adds 0.18. The polar vibrations' mean frequency, weighted by what each adds and taken over inverse squares, is 233 cm⁻¹.", "Optical vibrations at Γ, without the longitudinal shift, run from 122 to 821 cm⁻¹, and number 57. The lowest one's kinetic energy is 46% Nb, 37% Ca and 14% O, and the highest one's 100% O. With the field that a long polar wave brings, the polar vibrations reach 783 cm⁻¹ at most, so the highest frequency is still the 821 of one that isn't polar."]}, "run_times": {"this_calculation": ["Our DFT code, B3LYP DFPT Γ-point phonons with their ground state (20 atoms, 18 k-points): 34 min on 16 vCPUs (Intel Xeon).", "Our DFT code, r²SCAN DFPT Γ-point phonons with their ground state, 2 runs (20 atoms): 2.1 min (18 k-points) and 2.9 min (36 k-points) on 16 vCPUs.", "Our DFT code, B3LYP single point (20 atoms, 12 k-points): 15 s on 16 vCPUs (AMD EPYC).", "Our DFT code, B3LYP DFPT permittivity and Born charges with their ground state (20 atoms, 12 k-points): 3.8 min on 16 vCPUs (Intel Xeon).", "Our DFT code, r²SCAN DFPT permittivity and Born charges with their ground state, 2 runs (20 atoms): 21 s (12 k-points) and 1.7 min (36 k-points, 144-point k-mesh for the field's response in a reduced basis) on 16 vCPUs.", "Together these used 12 vCPU-hours."]}}